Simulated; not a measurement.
{"formula": "CdSe", "space_group": "P6_3mc", "property": "the elastic constants, and the bulk, shear and Young's moduli, in HSE06+D3", "method": {"name": "small strains in HSE06, starting from the crystal as relaxed in HSE06+D3", "program": "dft", "run_in": "HSE06+D3", "as_run": ["The DFT code strained the relaxed crystal in HSE06+D3. Its stresses are corrected for a coarse k-mesh by runs of r²SCAN+rVV10."], "in_general": "The crystal is relaxed in HSE06, with D3 dispersion if its ground state is in HSE06+D3 or has layers, chains or molecules, and strained slightly along each independent direction, in its magnetic order. Each cell's atoms are relaxed on a coarse k-mesh, and r²SCAN's change of stress on a fine one corrects for that, except in magnetic, correlated or nearly gapless insulators. The moduli are Hill's means at 0 K. The DFT code relaxes the crystal and each strained cell's atoms, and gives the stresses. Our own scripts combine them and fit the constants."}, "notes": ["The DFT code strained the relaxed crystal in HSE06+D3. Its stresses are corrected for a coarse k-mesh by runs of r²SCAN+rVV10."], "values": {"bulk_modulus_in_HSE06+D3_in_GPa": 56, "shear_modulus_in_HSE06+D3_in_GPa": 15, "Young's_modulus_in_HSE06+D3_in_GPa": 41}, "structure": {"cell": {"a": 4.282, "c": 6.994}, "sites": [["Cd", "2b", "1/3", "2/3", 0], ["Se", "2b", "1/3", "2/3", 0.3753]], "relaxed_in": "HSE06+D3", "starting_structure": "a measured one from the Crystallography Open Database"}, "notes_on_the_results": {"notes": ["Elastic constants in GPa (atoms relaxed under strains of about 1%, x along a and y in the plane of a and b): C₁₁ = 77.2, C₁₂ = 49.2, C₁₃ = 41.8, C₃₃ = 88.4, C₄₄ = 12.7.", "A polycrystal, by Hill's mean: bulk modulus 56.5 GPa, shear modulus 14.8 GPa, Young's modulus 40.9 GPa, Poisson's ratio 0.38.", "Held at the hybrid's lattice and not its own, and with its atoms relaxed, r²SCAN+rVV10 gives a bulk modulus of 59.8 GPa and a shear modulus of 13.0 GPa."]}, "run_times": {"this_calculation": ["r²SCAN+rVV10 relaxation in a fixed cell for the elastic constants, 3 runs (4 atoms, 245 k-points): from 17 s (2 steps) to 24 s (3 steps) on 4 vCPUs (Intel Xeon), summing to 60 s.", "r²SCAN+rVV10 relaxation in a fixed cell for the elastic constants, 2 runs (4 atoms, 245 k-points, 3 steps): 31 to 43 s each on 16 vCPUs (Intel Xeon).", "HSE06+D3 relaxation in a fixed cell for the elastic constants, 4 runs (4 atoms, 75 k-points): from 21 s (1 step) to 65 s (2 steps) on 16 vCPUs (Intel Xeon), summing to 2.8 min.", "r²SCAN+rVV10 single point for the elastic constants, 8 runs (4 atoms): from 7 s (245 k-points) to 18 s (75 k-points) on 4 vCPUs (Intel Xeon), summing to 1.7 min.", "Together these used 75 vCPU-minutes."]}}